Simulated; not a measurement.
{"formula": "MgMnNiRh", "space_group": "F-43m", "property": "magnetocrystalline anisotropy and orbital moments", "method": {"name": "r²SCAN with spin–orbit coupling, by second variation with a local stand-in for r²SCAN's exchange–correlation kernel in the spins' response", "program": "dft", "known_error": "We haven't tested its orbital moments against measurements."}, "notes": ["Orbital moments are means over a site's atoms, within atomic spheres, in second variation, and positive where parallel to the atom's spin.", "The finest k-mesh has 729 points, with 43 empty bands and a smearing of 0.1 eV.", "The remaining notes are on the crystal's structure and ground state.", "r²SCAN can give a metal moments that are too large, or that the real one lacks, and can choose the wrong order."], "structure": {"cell": {"a": 6.017}, "sites": [["Mg", "4a", 0, 0, 0], ["Mn", "4b", 0.5, 0.5, 0.5], ["Ni", "4c", 0.25, 0.25, 0.25], ["Rh", "4d", 0.75, 0.75, 0.75]], "relaxed_in": "r²SCAN", "starting_structure": "a calculated one from the Alexandria database"}, "values": {"anisotropy_constant_MJ_per_m3": null, "spin_magnetisation_T": 0.98, "orbital_moments_μB": {"spins along a": {"Mn": 0.01, "Ni": 0.029, "Rh": 0.003}}}, "ground_state": {"method": "r²SCAN", "program": "dft", "energy_above_hull_meV_per_atom": 39, "magnetic_order": "ferromagnetic"}, "notes_on_the_results": {"notes": ["Spin–orbit coupling is added to the collinear state by second variation. In r²SCAN the spin moments within atomic spheres are Mg −0.06, Mn 3.79, Ni 0.63, Rh 0.37 μB.", "The crystal and its order are cubic, so to second order in the coupling no direction is favoured. The fourth-order constant that is left isn't calculated. In a metal it is usually some hundredths of a MJ/m³, but can be much more where an atom has a large orbital moment."]}, "run_times": {"this_property": ["r²SCAN single point with force-theorem magnetic anisotropy (4 atoms, 9×9×9 k-mesh, spin-polarised): 49 s on 4 vCPUs (Intel Xeon)."]}}